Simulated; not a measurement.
{"formula": "Cu2In2TeS3", "space_group": "C2", "property": "point defect", "of": {"defect": "N on S's site", "site": ["S", "2b", 0, 0.1974, 0.5]}, "method": {"name": "HSE06 supercell at one k-point, with the atoms held where r²SCAN left them after a search in PBEsol, and corrected for its size", "program": "VASP 6.6.1, with our DFT code for the band gap and the permittivities, our DFT code for the step to the valence-band top, and pydefect 0.10.1 for the correction", "known_error": "Only two deep acceptors' levels were checked, which were 0.06 and 0.13 eV deeper than measured. Any check of this hybrid's levels against measurement, here or in the notes, used r²SCAN's step from the supercell's highest filled level to the valence-band top. None was repeated with the hybrid's own step, which is used here. That step is calculated in our DFT code, and is taken to be the same in VASP."}, "notes": ["Only the nearest neighbours are listed, so longer bonds may be left out.", "The remaining notes are on the crystal's structure and ground state.", "r²SCAN puts Cu's and Ag's filled d levels too high, so such a compound's gap is typically 0.6 to 1.1 eV too narrow, and can close."], "caution": "Some of these results are doubtful; see the notes after them.", "values": {"host_band_gap_eV": 1.04, "stable_charges": [0, -1], "transition_levels": [{"charges": "0/-1", "above_valence_band_eV": null, "below_conduction_band_eV": null}]}, "structure": {"cell": {"a": 12.778, "b": 5.715, "c": 5.678, "beta": 116.22}, "sites": [["Cu", "4c", 0.1382, 0, 0.415], ["In", "4c", 0.1297, 0.4597, 0.8648], ["Te", "2a", 0, 0.7695, 0], ["S", "2b", 0, 0.1974, 0.5], ["S", "4c", 0.2498, 0.7282, 0.7255]], "relaxed_in": "r²SCAN", "starting_structure": "a calculated one from the Open Quantum Materials Database"}, "ground_state": {"method": "r²SCAN", "program": "our DFT code", "energy_above_hull_meV_per_atom": 29, "magnetic_order": "none"}, "notes_on_the_results": {"notes": ["Charges from +1 to −1 were calculated, in a supercell of 48 atoms whose images lie 10.7 Å apart. There, at one mean-value k-point, away from Γ, VASP relaxed ten defect structures with PBEsol, and then, with r²SCAN, the best at each charge that the defect held. A relaxation stops, often at its first step in the second functional, once it is predicted to gain under 4 meV more in the first or 8 meV in the second, and that gain is counted. One that runs out of steps may have up to 50 meV left. The size correction (after Kumagai and Oba) uses a static permittivity of 11.4 to 12.5 by axis, from our DFT code's perturbation theory with r²SCAN. That functional gives this crystal a direct gap of only 0.34 eV, so the permittivity is a rough one, from a coarse k-mesh that avoids the points of high symmetry. Of two sites it is on the one that is lowest at a charge of −1, by 0.10 eV in PBEsol. Its other charges were started only there, and on another site its levels may differ.", "VASP then ran HSE06 on two of the defect's structures and on the perfect cell, with the atoms held. Those are the states that were stable in r²SCAN or might become so, and the hybrid hasn't tested any other charge. The valence-band top is the perfect cell's highest level, moved by HSE06's own step from its k-point to the true top, and the gap of 1.0 eV is HSE06's by our DFT code. These values leave out spin–orbit coupling, which narrows the ground state's gap by 0.02 eV. The step from the perfect cell's highest filled level to the valence-band top is 0.14 eV, by two HSE06 runs in our DFT code on r²SCAN's structures: the perfect supercell at its one k-point, and the crystal's own cell on a k-mesh. Having only one k-point shifts that level, usually downwards through the exact exchange, and counting the step from it cancels that error.", "A carrier that is widely spread in r²SCAN isn't shown to be localised in the hybrid. In so small a cell its exchange with itself and the size correction then make its level too deep, so that isn't settled. In our tests such acceptors came out 0.15 to 0.35 eV deeper than measured.", "As the Fermi level rises through the gap, the defect's charge goes from 0 to −1. (0/−1) isn't settled, and came out 0.32 eV above the valence-band top and 0.72 eV below the conduction-band bottom. No positive state was found to be stable in the gap.", "Counting from the valence-band top, the study from r²SCAN's energies, in the same gap, has (0/−1) at 0.16 eV.", "At a charge of −1, it has 2 Cu at 1.97 Å and 2 In at 2.12 Å, where S had 2 Cu at 2.32 Å and 2 In at 2.50 Å. At a charge of 0, with one unpaired electron and 57% of the atoms' spin on two Cu and one N, it has 2 Cu at 1.97 Å and 2 In at 2.13 Å, where S had 2 Cu at 2.32 Å and 2 In at 2.50 Å."]}, "run_times": {"this_property": ["Our DFT code, r²SCAN single point (8 atoms, 48 k-points): 7 s on 4 vCPUs (Intel Xeon 6975P-C).", "Our DFT code, HSE06 single point (8 atoms, 75 k-points): 71 s on 16 vCPUs (AMD EPYC).", "Our DFT code, r²SCAN single point with band energies (8 atoms, 5×5×5 k-mesh, bands at 4 k-points): 12 s on 4 vCPUs (AMD EPYC).", "Our DFT code, r²SCAN DFPT permittivity and Born charges with their ground state (8 atoms, 48 k-points): 5.6 min on 4 vCPUs (Intel Xeon 6975P-C).", "Our DFT code, r²SCAN DFPT Γ-point phonons with their ground state (8 atoms, 48 k-points): 58 min on 4 vCPUs (Intel Xeon 6975P-C).", "pydefect, finite-size charge corrections, 10 runs: 2 to 3 s each on 4 vCPUs, summing to 21 s.", "Our DFT code, HSE06 single point of the perfect supercell for the step to the valence-band top (48 atoms, 1 k-point): 46 s on 16 vCPUs (Intel Xeon).", "Our DFT code, HSE06 single point with band edges for the step to the valence-band top (8 atoms, 125 k-points): 72 s on 16 vCPUs (Intel Xeon).", "Its runs, timed or not, include those on the perfect crystal, and the semilocal search for the defect's structures."]}}